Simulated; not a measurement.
{"formula": "NaTl2Rh3O8", "space_group": "R3m", "property": "optical response and colour of a metal", "method": {"name": "r²SCAN", "program": "dft", "known_error": "In our tests on 21 metals, its reflectance near 633 nm missed the measured one by 4 percentage points in the median, but by 19 to 28 in copper, TiN and AuAl₂, and in an earlier test by 38 in VN."}, "notes": ["The spectrum is that of independent particles, without local fields or spin–orbit coupling. The free electrons' damping isn't calculated, but taken as 0.1 eV. The transitions between bands are smeared by 0.1 eV, and their lifetimes, which would smooth peaks and dips, are left out.", "A reflectance is a flat surface's at normal incidence, and the colour is that of its mirror reflection in daylight. They and ε are means over polarisations. The film is free-standing and has that mean ε, and the sunlight is AM1.5G. The sphere is far smaller than the wavelength, and a value for a range is a mean over photon energy. The dip is the lowest clear local minimum from 390 to 750 nm, and its place is only rough.", "Correlation, which makes the electrons of a narrow d band heavier, is left out, so the real plasma energies are probably lower."], "caution": "Some of these results are doubtful; see the notes after them.", "values": {"unscreened_plasma_energy_of_free_electrons_eV": null, "polarisation_of_plasmon_and_onset": "none, as they are those of the mean ε", "lowest_plasmon_eV": null, "interband_onset_eV": null, "reflectance_percent": {"450 nm": 31, "550 nm": 24, "633 nm": 20, "650 nm": 18}, "permittivity_at_633_nm": {"ε1": 6.2, "ε2": 1.9}, "dip_in_reflectance": {"wavelength_nm": 720, "reflectance_percent": 12}, "interband_ε2": {"0.5 eV": 19, "0.75 eV": 19, "1 eV": 12, "1.25 eV": 4.9, "1.5 eV": 4.3, "2 eV": 2.2, "3 eV": 5.9, "5 eV": 4.4}, "colour_CIELAB": {"L*": 55, "a*": 1, "b*": -10, "C*": 10}, "sunlight_absorbed_by_an_opaque_piece_percent": 72, "daylight_through_a_10_nm_film_percent": 69, "width_of_hyperbolic_range_eV": 0.0, "absorption_of_a_small_sphere_in_water_um2_per_um3": {"400 to 700 nm": 9.0, "700 to 1350 nm": 11}, "mean_interband_ε2_from_800_to_2500_nm": 12}, "structure": {"cell": {"a": 6.234, "c": 16.488}, "sites": [["Na", "3a", 0, 0, 0], ["Tl", "3a", 0, 0, 0.2517], ["Tl", "3a", 0, 0, 0.6282], ["Rh", "9b", 0.1697, 0.8303, 0.4587], ["O", "3a", 0, 0, 0.3989], ["O", "3a", 0, 0, 0.8547], ["O", "9b", 0.1495, 0.8505, 0.7272], ["O", "9b", 0.1866, 0.8134, 0.1927]], "relaxed_in": "r²SCAN", "starting_structure": "a calculated one from the Alexandria database"}, "ground_state": {"method": "r²SCAN", "program": "dft", "energy_above_hull_meV_per_atom": 44, "magnetic_order": "none"}, "notes_on_the_results": {"notes": ["In this method it is a semimetal, whose few free carriers depend on how the Fermi level is smeared. Their plasma energy comes out about 0.3 eV (0.2 across c and 0.3 along c), which is too rough to count as a value, and the plasmon gets none either.", "Up to 8 eV, the mean ε₂ of the transitions between bands has local peaks of 21 at 0.6 eV, 7.0 at 2.8 eV and 9.4 at 6.0 eV. It is already over 1 at 0.3 eV, the lowest energy that is looked at, so no onset is given.", "At 633 nm, depending on the polarisation, it reflects 18% across c and 25% along c, a contrast of 7 points.", "Between 0.5 and 5 eV, a small sphere of it in water absorbs with its most prominent peak at 3.84 eV, where its cross-section for each volume is 38 μm² per μm³ and ε is 0.87 + 2.9i for the polarisation that absorbs most. The sphere's plasmon needs ε₁ near −3.5 and a small ε₂.", "From 6.02 eV to 6.77 eV, ε₁ is negative for one polarisation and positive for another, and that is the widest of several such stretches. But to count as hyperbolic it has to be larger in size than ε₂ in both, and no such range is 0.05 eV wide. Within that stretch it comes nearest at 6.60 eV, where ε is −1.4 + 5.2i across c and 3.5 + 9.2i along c.", "The remaining notes are on the crystal's structure and ground state.", "The ground state's bands, in r²SCAN, touch or overlap only slightly, and that functional can close a real gap.", "Spin–orbit coupling takes the ground state's density of states at the Fermi level from 0.09 to 0.06 per eV per atom."]}, "run_times": {"this_property": ["r²SCAN single point with independent-particle optics (14 atoms, 7×7×7 k-mesh, 141 bands, k·p interpolation between the k-points): 2.0 min on 4 vCPUs (Intel Xeon)."]}}